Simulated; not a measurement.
{"property": "hyperfine couplings of a paramagnetic defect, as ESR and ENDOR would see them", "host": "diamond", "formula": "C", "defect": "Ag on a site of C", "symbol": "Ag_C", "charge": 1, "spin_S": "1", "method": "Every coupling is calculated by DFT, and not measured, in the plane-wave PAW program VASP 6.6.1 (a patched build), with the tensors as in Szász, Hornos, Marsman and Gali (Phys. Rev. B 88, 075202). Each is under its method's name: the screened hybrid HSE06; DD-PBE0, an unscreened hybrid with a share of 1/ε∞ = 0.173 of exact exchange (with ε∞ from r²SCAN in our DFT code); the meta-GGA r²SCAN; or the GGA PBEsol. With less exact exchange a trapped carrier tends to spread further. The cell has 216 sites, on r²SCAN's lattice from our DFT code, with the Γ point alone, a cutoff of 400 eV and the PAW files Ag_sv_GW and C. The starting structure and the spin came from an earlier search over sites, shapes and spins, in r²SCAN and HSE06 in our DFT code. HSE06 relaxed it at that spin, aiming at forces under 0.05 eV/Å. Each method was then made self-consistent at that one structure and spin, from HSE06's orbitals. The contact term includes VASP's perturbative term for the core's polarisation at Ag and C, which VASP finds with a GGA's potential in every method. No zero-field splitting is given, since this method can't give one for spins on heavier atoms or on separate anions. The calculation is scalar-relativistic, with no spin–orbit coupling, and so has no g shift and no orbital term. It has no vibrations either. Nuclear spins, moments and abundances are from EasySpin's table, after Stone (IAEA INDC(NDS)-0658 and 0650).", "lab_check": "For transition-metal guests' own nuclei, the method missed its check against 28 measured couplings: HSE06's median error in a coupling's size was 39%, with 8 within 30%. DD-PBE0's was 39%, r²SCAN's 51% and PBEsol's 48%. Even the 16 d³ and d⁵ ions of V to Fe, which have little orbital moment, were all too small in size in HSE06, by 30 to 57%. The 5 d⁷ and d⁸ ions of Co, Ni and Cu, whose orbital term is left out, were all too large, by 15 to 216%. For nuclei other than transition-metal guests' own, the method passed its check against 73 measured couplings of 45 centres: HSE06's median error in a coupling's size was 7%, with 65 within 30%. DD-PBE0's was 7%, r²SCAN's 10% and PBEsol's 19%. HSE06's median error in 16 measured quadrupole couplings' sizes was 8%, and 58 of 71 centres had the point group of their source's model. Signs weren't checked, and many of the measured values were read from abstracts or from others' tables. Another 8 measured centres have no finished calculation.", "known_error": "In tests in HSE06 on a few centres, the largest coupling of the atom with the most spin changed by up to 7% in a cell twice as large (5 centres, in SiC, AlN, Si₃N₄ and HfO₂), by up to 3% with a higher cutoff and finer grids (9 centres), and by under 1% when relaxed further (10). In the first two of those tests, weaker couplings changed by up to 11% and 6%. All of those were at the Γ point. For five more centres in smaller cells of InGaZnO₄, In₂O₃ and ZnO, three of them at a mean-value point, the higher cutoff and finer grids changed none by over 4%. In narrower gaps the spin reaches further, and the errors are larger: for Se⁺ in Si, in PBEsol, 512 sites on a mesh changed the nearest Si's coupling by about 20%, and a weaker one by over a factor of two. Each PAW file was tested on a few small radicals or free ions, against all-electron X2C in PySCF in the same functional, with the coupling's operator by our own code. Each isotope below has VASP's error in a for the worst test with s-like spin, and for the worst with pure p or d spin, whose a comes from polarisation alone, where there was such a test. Those errors are percentages of the all-electron HSE06 value, and a positive one lies on the side away from zero. With p or d spin, much of r²SCAN's and PBEsol's difference from HSE06 in a is this error in the core's treatment, so b and the atoms' spins compare the functionals more fairly. The field gradients weren't tested in that way. Quadrupole couplings of B, Zn, Ga, Ge and In may be somewhat off. Searching 47 defects again, with three times the random moves, found a state that was over 0.1 eV lower at 5 of their 154 stable charges (3%), all in oxides.", "definitions": "Couplings are for H = S·A·I, with the state's whole spin S, and include the sign of the isotope's magnetic moment. The isotropic part a is the contact term. The axial part b is half of the dipolar principal value of largest size, so an axial tensor has a + 2b along its axis and a − b across it. At g = 2, 28.0 MHz splits a line by 1 mT. Vzz is the electric field gradient's principal value of largest size, and η is |Vxx − Vyy|/|Vzz|. In the methods other than HSE06, b and Vzz are from the principal values whose axes lie nearest to HSE06's. An atom's spin is the net spin, in electrons, of all the space that is nearer to it than to any other atom, so a vacancy's is shared among its neighbours. The parts by angular momentum are those within its PAW sphere, which misses much of a diffuse orbital and can take in some of a neighbour's. Places are in Å from the defect's middle. They and the axes are in the Cartesian frame of the primitive cell below. A small v is a vacancy.", "notes": ["Another state, with Sz = 0, was relaxed too, and in HSE06 lies 0.04 eV above this one. That one has opposed spins, and so is a mixture of spin states, whose own energies usually lie further apart.", "Spin lies in the d shell of Ag. Except in high-spin d⁵ and octahedral d³, the missing orbital term can change its couplings by up to a factor of three, or even their sign.", "A list of an atom's neighbours stops at twelve, so more can lie within its range of lengths."], "structure_in_HSE06": {"in_words": "One Ag lies on a 4-fold site of C, with 12 C at 1.89 to 2.59 Å.", "atoms_as_element_x_y_z_spin": ["Ag 0.00 0.00 0.00 0.30", "C -1.04 -1.19 1.04 0.40", "C 1.19 1.04 1.04 0.40", "C -1.04 1.04 -1.19 0.40", "C 1.10 -1.10 -1.10 -0.07"]}, "spin_on_all_atoms_by_element": {"HSE06": {"Ag": 0.3, "C": 1.7}, "DD-PBE0": {"Ag": 0.31, "C": 1.69}, "r²SCAN": {"Ag": 0.3, "C": 1.7}, "PBEsol": {"Ag": 0.32, "C": 1.69}}, "isotopes": {"¹⁰⁷Ag": {"I": "1/2", "γ/2π_MHz/T": -1.731, "natural_abundance_percent": 51.839, "tests_on_radicals": {"with pure d spin": {"all_electron_a_in_HSE06_MHz": 108, "VASP's_error_percent": {"HSE06": 2}}, "with s-like spin": {"all_electron_a_in_HSE06_MHz": -1759, "VASP's_error_percent": {"HSE06": 1, "r²SCAN": 1, "PBEsol": 0}}, "VASP's_error_in_b_in_HSE06_percent": 1}}, "¹³C": {"I": "1/2", "γ/2π_MHz/T": 10.708, "natural_abundance_percent": 1.07, "tests_on_radicals": {"with s-like spin": {"all_electron_a_in_HSE06_MHz": 288, "VASP's_error_percent": {"HSE06": 1, "r²SCAN": 9, "PBEsol": 5}}, "with pure p spin": {"all_electron_a_in_HSE06_MHz": 83.2, "VASP's_error_percent": {"HSE06": 5, "r²SCAN": 40, "PBEsol": 19}}, "VASP's_error_in_b_in_HSE06_percent": 3}}}, "about_the_shells": "No symmetry was imposed on the runs. The approximate point group has those of the crystal's operations that keep the nearby atoms within 0.07 Å (0.2 Å in a flexible network, if its bonds match), and the main spins and their couplings within 15%, in HSE06 or on a mesh if one was run. Spins and tensors are averaged over it, since the supercell and its k-point often have less symmetry than the defect. Where they split like nuclei by more than that, the group found is too low. A shell is the nuclei of one element that lie about as far from the defect's middle and whose principal values match within about 5% of the largest, by symmetry or by chance. Its values are their mean, and its place, neighbours and axis are those of one of them. Only the defect's own atoms, those with the most spin and the most strongly coupled are given, and none that lies nearly as close to the defect's image in the next cell. The values are for one frozen structure, whose spin can be gathered on fewer atoms than ESR finds. A real centre that hops or tunnels between like distortions shows their average, and one on another of the host's sites may differ.", "approximate_point_group": "C3v", "shells": [{"nucleus": "¹⁰⁷Ag", "count": 1, "role": "the defect's own", "place_Å": "0.00 0.00 0.00", "from_the_nearest_atom_with_the_most_spin_Å": 1.89, "neighbours": "12 C at 1.89 to 2.59 Å", "spin_on_each_atom": {"HSE06": 0.304, "DD-PBE0": 0.308, "r²SCAN": 0.3, "PBEsol": 0.315}, "spin_in_its_sphere_in_HSE06": {"s": -0.005, "p": 0.111, "d": 0.14, "f": 0.004}, "isotropic_a_MHz": {"HSE06": 20.7, "DD-PBE0": 20.7, "r²SCAN": 32.3, "PBEsol": 13.8}, "core's_part_of_a_in_HSE06_MHz": 4.78, "axial_b_MHz": {"HSE06": 22.7, "DD-PBE0": 21.8, "r²SCAN": 20.9, "PBEsol": 19.6}, "principal_values_in_HSE06_MHz": [66.0, -1.91, -1.91], "axis_of_b_in_HSE06": "0.58 -0.58 -0.58"}, {"nucleus": "¹³C", "count": 3, "role": "the one with the most spin in HSE06", "place_Å": "-1.04 1.04 -1.19", "neighbours": "3 C at 1.48 to 1.51 Å and 1 Ag at 1.89 Å", "spin_on_each_atom": {"HSE06": 0.4, "DD-PBE0": 0.385, "r²SCAN": 0.392, "PBEsol": 0.337}, "spin_in_its_sphere_in_HSE06": {"s": 0.017, "p": 0.267}, "isotropic_a_MHz": {"HSE06": 28.2, "DD-PBE0": 24.2, "r²SCAN": 40.4, "PBEsol": 14.4}, "core's_part_of_a_in_HSE06_MHz": -30.3, "axial_b_MHz": {"HSE06": 24.7, "DD-PBE0": 23.9, "r²SCAN": 25.1, "PBEsol": 20.8}, "principal_values_in_HSE06_MHz": [77.5, 4.23, 2.84], "axis_of_b_in_HSE06": "0.57 -0.57 0.60"}, {"nucleus": "¹³C", "count": 6, "place_Å": "-2.66 0.84 -2.77", "from_the_nearest_atom_with_the_most_spin_Å": 2.27, "neighbours": "4 C at 1.52 to 1.55 Å", "spin_on_each_atom": {"HSE06": 0.036, "DD-PBE0": 0.036, "r²SCAN": 0.037, "PBEsol": 0.035}, "spin_in_its_sphere_in_HSE06": {"s": 0.005, "p": 0.022}, "isotropic_a_MHz": {"HSE06": 16.7, "DD-PBE0": 16.2, "r²SCAN": 18.2, "PBEsol": 15.1}, "core's_part_of_a_in_HSE06_MHz": -2.11, "axial_b_MHz": {"HSE06": 2.39, "DD-PBE0": 2.37, "r²SCAN": 2.46, "PBEsol": 2.29}, "principal_values_in_HSE06_MHz": [21.5, 14.3, 14.3], "axis_of_b_in_HSE06": "0.63 -0.45 0.63"}, {"nucleus": "¹³C", "count": 3, "place_Å": "-2.65 2.65 -0.95", "from_the_nearest_atom_with_the_most_spin_Å": 2.29, "neighbours": "4 C at 1.53 to 1.55 Å", "spin_on_each_atom": {"HSE06": 0.028, "DD-PBE0": 0.027, "r²SCAN": 0.028, "PBEsol": 0.025}, "spin_in_its_sphere_in_HSE06": {"s": 0.004, "p": 0.017}, "isotropic_a_MHz": {"HSE06": 12.4, "DD-PBE0": 11.8, "r²SCAN": 13.3, "PBEsol": 10.3}, "core's_part_of_a_in_HSE06_MHz": -1.61, "axial_b_MHz": {"HSE06": 1.87, "DD-PBE0": 1.82, "r²SCAN": 1.87, "PBEsol": 1.65}, "principal_values_in_HSE06_MHz": [16.1, 10.6, 10.5], "axis_of_b_in_HSE06": "0.62 -0.62 0.47"}, {"nucleus": "¹³C", "count": 1, "place_Å": "1.10 -1.10 -1.10", "from_the_nearest_atom_with_the_most_spin_Å": 3.03, "neighbours": "3 C at 1.50 Å and 1 Ag at 1.90 Å", "spin_on_each_atom": {"HSE06": -0.069, "DD-PBE0": -0.051, "r²SCAN": -0.048, "PBEsol": -0.006}, "spin_in_its_sphere_in_HSE06": {"s": -0.003, "p": -0.049}, "isotropic_a_MHz": {"HSE06": -5.79, "DD-PBE0": -4.5, "r²SCAN": -6.26, "PBEsol": -1.87}, "core's_part_of_a_in_HSE06_MHz": 5.34, "axial_b_MHz": {"HSE06": -4.68, "DD-PBE0": -3.66, "r²SCAN": -3.56, "PBEsol": -1.17}, "principal_values_in_HSE06_MHz": [-15.2, -1.11, -1.11], "axis_of_b_in_HSE06": "0.58 -0.58 -0.58"}, {"nucleus": "¹³C", "count": 3, "place_Å": "-1.77 1.76 -0.07", "from_the_nearest_atom_with_the_most_spin_Å": 1.51, "neighbours": "4 C at 1.51 to 1.56 Å and 1 Ag at 2.50 Å", "spin_on_each_atom": {"HSE06": -0.002, "DD-PBE0": -0.001, "r²SCAN": -0.004, "PBEsol": 0.003}, "spin_in_its_sphere_in_HSE06": {"s": -0.003, "p": -0.008}, "isotropic_a_MHz": {"HSE06": -8.42, "DD-PBE0": -7.61, "r²SCAN": -7.81, "PBEsol": -5.52}, "core's_part_of_a_in_HSE06_MHz": 0.63, "axial_b_MHz": {"HSE06": 0.63, "DD-PBE0": 0.63, "r²SCAN": 0.62, "PBEsol": 0.62}, "principal_values_in_HSE06_MHz": [-9.48, -8.63, -7.15], "axis_of_b_in_HSE06": "-0.66 0.66 -0.35"}, {"nucleus": "¹³C", "count": 6, "place_Å": "-1.78 -0.03 -1.89", "from_the_nearest_atom_with_the_most_spin_Å": 1.48, "neighbours": "4 C at 1.48 to 1.56 Å", "spin_on_each_atom": {"HSE06": 0.007, "DD-PBE0": 0.009, "r²SCAN": 0.005, "PBEsol": 0.016}, "spin_in_its_sphere_in_HSE06": {"s": -0.002, "p": -0.006}, "isotropic_a_MHz": {"HSE06": -7.74, "DD-PBE0": -6.9, "r²SCAN": -7.36, "PBEsol": -4.67}, "core's_part_of_a_in_HSE06_MHz": 0.44, "axial_b_MHz": {"HSE06": 0.84, "DD-PBE0": 0.88, "r²SCAN": 0.89, "PBEsol": 0.98}, "principal_values_in_HSE06_MHz": [-9.22, -7.93, -6.06], "axis_of_b_in_HSE06": "0.68 0.03 0.73"}, {"nucleus": "¹³C", "count": 3, "place_Å": "0.94 2.63 -0.94", "from_the_nearest_atom_with_the_most_spin_Å": 2.55, "neighbours": "4 C at 1.53 to 1.56 Å", "spin_on_each_atom": {"HSE06": 0.016, "DD-PBE0": 0.016, "r²SCAN": 0.017, "PBEsol": 0.015}, "spin_in_its_sphere_in_HSE06": {"s": 0.002, "p": 0.01}, "isotropic_a_MHz": {"HSE06": 5.99, "DD-PBE0": 5.73, "r²SCAN": 6.92, "PBEsol": 4.92}, "core's_part_of_a_in_HSE06_MHz": -1.03, "axial_b_MHz": {"HSE06": -0.56, "DD-PBE0": -0.55, "r²SCAN": -0.56, "PBEsol": -0.51}, "principal_values_in_HSE06_MHz": [6.79, 6.3, 4.88], "axis_of_b_in_HSE06": "-0.69 0.20 0.69"}], "agreement_between_methods": {"about": "Each is against HSE06. The overlap is 1 − Σ|s − s′|/Σ(|s| + |s′|) over all atoms, and is 1 where their spins are the same. The counts and the mean are over the shells above that have a principal value of 5 MHz or more in HSE06, and the mean is of the changes' sizes, in the principal value whose axis lies nearest to that of HSE06's largest.", "DD-PBE0": {"overlap_of_the_atoms'_spins": 0.98, "shells_with_the_same_sign_of_a": "8 of 8", "same_strongest_shell": true, "mean_change_in_the_largest_principal_value_percent": 7}, "r²SCAN": {"overlap_of_the_atoms'_spins": 0.97, "shells_with_the_same_sign_of_a": "8 of 8", "same_strongest_shell": true, "mean_change_in_the_largest_principal_value_percent": 10}, "PBEsol": {"overlap_of_the_atoms'_spins": 0.9, "shells_with_the_same_sign_of_a": "8 of 8", "same_strongest_shell": true, "mean_change_in_the_largest_principal_value_percent": 27}}, "host_crystal": {"space_group": "Fd-3m", "primitive_cell_Å": ["0.0000 1.7799 -1.7799", "-1.7799 -1.7799 0.0000", "0.0000 1.7799 1.7799"], "supercell_matrix": [[-3, 0, 3], [-3, 0, -3], [-3, -6, -3]], "nearest_image_Å": 10.7}, "run_times": ["a rough start in PBEsol or PBEsol+U, an HSE06 relaxation, and the couplings in HSE06 and then in the three other methods, in VASP (216 atoms): 4,258 s on 16 vCPUs (AMD EPYC).", "a rough start in PBEsol or PBEsol+U and an HSE06 relaxation of the other state, in VASP (216 atoms): 2,386 s on 16 vCPUs (Intel Xeon)."]}